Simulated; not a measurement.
{"formula": "K2RhTe3O12", "space_group": "R-3m", "property": "relaxed structure and formation energy", "method": {"name": "r²SCAN", "program": "our DFT code", "known_error": "On oxides and halides in our tests, it missed measured formation enthalpies by 0.07 eV per atom and volumes by 1% on average. Its competing phases and elements may have used any of our builds. Put on one zero, their energies agreed within 0.13 meV per atom in nine of ten, but about one magnetic run in fifty ended in another state."}, "notes": ["A learned potential took the relaxation's first steps, and DFT finished it. No distortion of lower symmetry was looked for, except any that an order of spins or orbitals brings, so the crystal may be unstable against one.", "The values with spin–orbit coupling rest on a further run, with no atom moved and the spins started along c. All the others leave it out. In our tests on six compounds, our DFT code and VASP differed by 0.01 eV per atom on average in the coupling's effect on the formation energy.", "The hull is built from a list of measured and predicted phases of these elements, in the same method. Most of those were relaxed by a learned potential and then loosely by DFT, which in a few left the potential's cell as it was.", "In our tests the cohesive energies of 22 transition metals missed by 0.4 eV per atom on average, and a compound carries its elements' errors in proportion.", "A label such as O1 counts that element's sites, in the structure's order.", "The formation energy is relative to bcc K, fcc Rh, trigonal Te and O₂ molecules.", "Our list of phases has no other structure of this formula, so none was compared.", "Its gap is called direct or indirect in the zone of the magnetic cell, which is twice as large as the crystal's primitive cell and folds its bands.", "The magnetic orders were compared without spin–orbit coupling, which is strong on Rh, and can change which is lowest.", "r²SCAN can choose the wrong magnetic order, or give one to a crystal that really has none."], "caution": "Some of these results are doubtful; see the notes after them.", "structure": {"cell": {"a": 7.205, "c": 17.073}, "sites": [["K", "6c", 0, 0, 0.3705], ["Rh", "3a", 0, 0, 0], ["Te", "9d", 0.5, 0, 0.5], ["O", "18h", 0.1314, 0.8686, 0.1904], ["O", "18h", 0.1362, 0.8638, 0.9415]], "relaxed_in": "r²SCAN", "before_relaxation": {"source": "a guess, made by putting other elements into another crystal's structure, and relaxing or resizing it with learned potentials", "space_group": "R-3m", "cell": {"a": 7.243, "c": 17.164}, "sites": [["K", "6c", 0, 0, 0.3691], ["Rh", "3a", 0, 0, 0], ["Te", "9d", 0.5, 0, 0.5], ["O", "18h", 0.1316, 0.8684, 0.1914], ["O", "18h", 0.1357, 0.8643, 0.9414]]}}, "values": {"formation_energy_eV_per_atom": -1.244, "energy_above_hull_meV_per_atom": 0, "cohesive_energy_eV_per_atom": 3.91, "band_gap_eV": 0.23, "gap_is_direct": false, "least_direct_gap_eV": 0.4, "density_g_per_cm3": 4.91, "volume_Å3_per_atom": 14.21, "magnetic_order": "antiferromagnetic", "kind_of_order_is_decided_in_this_method": true, "net_moment_μB_per_formula_unit": 0.0, "formation_energy_with_spin_orbit_eV_per_atom": -1.234, "band_gap_with_spin_orbit_eV": 0.23, "dimensions_of_bonding": 3, "is_polar": false, "nearest_neighbours_Å": {"Te–O": 1.89, "Rh–O": 1.97, "K–O": 2.95}, "neighbours": {"K": "6 O (3 at 2.95 and 3 at 3.10 Å) [KO₆ octahedron; 3 more O at 3.49 Å]", "Rh": "6 O at 1.97 Å [RhO₆ octahedron, angles 83 to 97°]", "Te": "6 O (2 at 1.89 and 4 at 1.94 Å) [TeO₆ octahedron, angles 86 to 94°]", "O1": "2 Te at 1.94 Å (136° apart) and 1 K at 3.10 Å", "O2": "1 Te at 1.89 Å, 1 Rh at 1.97 Å (Te–O–Rh 132°) and 1 K at 2.95 Å"}, "lowest_mixture_of_other_formulas": [{"formula": "KTe2O6", "space_group": "C2/m", "share_of_atoms": 0.5, "formation_energy_eV_per_atom": -1.263, "structure_is_from": "the Materials Project"}, {"formula": "K2Te2O7", "space_group": "Imma", "share_of_atoms": 0.306, "formation_energy_eV_per_atom": -1.363, "structure_is_by_analogy": true}, {"formula": "RhO2", "space_group": "P4_2/mnm", "share_of_atoms": 0.167, "formation_energy_eV_per_atom": -0.956, "structure_is_from": "the Materials Project"}, {"formula": "O2", "space_group": "C2/m", "share_of_atoms": 0.028, "formation_energy_eV_per_atom": -0.028, "structure_is_from": "the Materials Project"}], "energy_above_that_mixture_meV_per_atom": -36}, "notes_on_the_results": {"notes": ["Through its 6 O, Rh shares corners with 6 Te. Through its 6 O, Te shares corners with 2 Rh and 4 Te (Te–O–Te 136°). That count leaves out K.", "The relaxed crystal is itself among the listed phases, one built by analogy with a form of K₂TiTe₃O₁₂.", "The starting structure's symmetry leaves electrons in a partly filled degenerate level, so strains that split it were tried too, and led to this state.", "A distortion to a lower symmetry strains the crystal by up to 0.3% and shifts atoms by up to 0.10 Å, which is averaged out in the structure that is given. Before that averaging, Rh has 6 O (2 at 1.95 and 4 at 1.99 Å).", "Spin–orbit coupling changes the gap by at most a third, and on average narrows the direct gaps by under a third of the least one, so the bands are taken not to be inverted by it. Its band edges weren't searched for again with spin–orbit coupling, so its gap with that may be too wide.", "Without a U, the gap in r²SCAN of a compound with moments on an open d shell can be several times too narrow."]}, "run_times": {"relaxation_and_ground_state": ["The learned potential PET-MAD, first guess at the structure, which DFT may not use (18 atoms): 16 s on 4 vCPUs (AMD EPYC).", "Our DFT code, r²SCAN single point, 3 runs (18 atoms): from 14 s (4×4×4 k-mesh, light settings) to 31 s (50 k-points, spin-polarised) on 4 vCPUs (Intel Xeon), summing to 68 s.", "Our DFT code, r²SCAN single point, 14 runs (spin-polarised): from 7 s (18 atoms, 72 k-points, light settings) to 39 s (36 atoms, 75 k-points) on 16 vCPUs, summing to 3.2 min.", "Our DFT code, r²SCAN relaxation, 4 runs (spin-polarised): from 14 s (18 atoms, 175 k-points, 6 steps) to 43 s (36 atoms, 90 k-points, 8 steps) on 16 vCPUs (AMD EPYC), summing to 1.8 min.", "Our DFT code, r²SCAN single point (36 atoms, 32 k-points, spin-polarised, light settings): 14 s on 16 vCPUs (Intel Xeon).", "Our DFT code, r²SCAN single point with band energies, 3 runs (36 atoms, spin-polarised): from 18 s (24 k-points, bands at 12 k-points) to 37 s (75 k-points, bands at 79 k-points) on 16 vCPUs (AMD EPYC), summing to 78 s.", "Our DFT code, r²SCAN+SOC single point with band energies (36 atoms, 24 k-points, bands at 12 k-points): 41 s on 16 vCPUs (AMD EPYC).", "Together these used 2.0 vCPU-hours."]}}